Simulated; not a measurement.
{"subject": "Segregation of Si to the coincidence interface of Rh(111) with β-Si3N4(0001)", "series": ["Guests at the coincidence interface of Rh(111) with β-Si3N4(0001), in which the guest changes", "Si at the interfaces of Rh (fcc), in which the other material or the faces that meet changes"], "method": "Plane-wave PAW r²SCAN, at a cutoff of 510 eV, with no spin–orbit coupling, zero-point energy or entropy. The periodic cell has 293 sites and one guest for every 1.56 nm² of the interface, 13.4 Å from its images. Its size is fixed, and its second interface, whose atoms are held, is 10.7 Å away across the Rh. The learned potential PET-MAD proposed forms at the interface from 84 starts. r²SCAN relaxed 8 of those forms, mostly the likeliest to be lowest. The perfect crystal, in a cell of 108 sites, was searched likewise. The starts had the guest both on sites and in holes, and an atom that it replaces goes to the perfect crystal. A guest beside a vacancy wasn't tried, and a large one may lie lower there. Nor was it tried on the sites of the Si3N4 or inside that, where it may lie lower. Relaxations ran to 0.015 eV/Å, looser than the program's default, on 2 k-points with a Gaussian smearing of 0.25 eV. Each energy is a single point on 19 k-points, at a smearing of 0.15 eV, with a search for lower electronic states, extrapolated to no smearing. In those the program solves a few k-points and interpolates to the rest, which isn't its default, and the search's trials take a coarser mesh. The other cells' meshes are about as dense. The other methods are such single points on r²SCAN's lowest structures, scaled to their own volume of Rh: PBEsol (480 eV, lengths × 0.9943) and RPBE (480 eV, lengths × 1.0142). Neighbours are an element's atoms up to 1.25 times as far as its nearest. A segregation energy is a form's energy less that of the guest's lowest form in the perfect crystal, so a negative one means that the interface binds it. Whether the guest would dissolve or precipitate isn't tested.", "known_errors": "In our tests on 6 cases at interfaces, twice the area moved the lowest segregation energy by 0.04 eV on average (8% of the mean size, and at most 0.11 eV), and the change in the work of separation by 0.07 eV on average (8% of the mean size, and at most 0.18 eV). Harder searches on other potentials found a form over 0.05 eV lower, in the bulk or at the interface, in none of 20 random cases, and on the faces in 4 of 20. None of those tests had a compound wire or SiO2. ", "lab_check": "Too few measurements could be compared to pass or fail our segregation energies at interfaces. Against the only one, a loosely measured enthalpy at Al's interface with Al₂O₃, r²SCAN bound the guest too weakly, by 57% of the measured size.", "clean_interface": {"method": "r²SCAN", "surface_cells_of_wire_and_partner": [25, 3], "angle_between_their_shortest_lattice_vectors_deg": 30.0, "wire_strain_percent": 0, "partner_principal_strains_percent": [2.0, 2.0], "wire_thickness_A": 10.7, "partner_thickness_A": 12.0, "wire_atoms_in_a_full_layer": 25, "wire_atoms_added_at_the_interface": 0, "wires_outer_layers": [{"atoms": 25, "spacing_from_the_partners_first_layer_A": 1.95}], "pairs_across_the_interface": {"Rh-N": {"shortest_A": 2.08, "within_2.56_A": {"pairs_per_nm2": 11.5, "mean_A": 2.2}}, "Rh-Si": {"shortest_A": 2.26, "within_3.04_A": {"pairs_per_nm2": 19.2, "mean_A": 2.67}}}, "work_of_separation_J_m2": 2.5, "work_of_parting_one_layer_within_the_wire_J_m2": 3.88, "found_by": "learned potentials' searches over translations and the number of the wire's atoms, with the lowest forms relaxed in r²SCAN. The orientation and termination were chosen, and the interface was kept sharp."}, "in_the_perfect_crystal": [{"form": "in place of Rh", "r²SCAN": {"site_without_the_guest": {"neighbours": "12 Rh at a mean 2.69 Å", "Voronoi_volume_A3": 13.7}, "guest_to_neighbours_A": {"Rh": [2.66, 2.66, 2.66, 2.66, 2.66, 2.66, 2.66, 2.66, 2.66, 2.66, 2.66, 2.66]}, "guest_Voronoi_volume_A3": 13.3, "largest_move_of_the_host_A": 0.03, "guest_Bader_charge_e": 0.66}}], "at_the_interface": [{"form": "in place of Rh, 1.1 Å from the plane", "such_places_per_nm2": 0.64, "r²SCAN": {"site_without_the_guest": {"neighbours": "9 Rh at a mean 2.64 Å and 4 N at a mean 3.22 Å", "Voronoi_volume_A3": 15.1}, "guest_to_neighbours_A": {"Rh": [2.4, 2.4, 2.4, 2.47, 2.47, 2.48, 2.85, 2.85, 2.86]}, "guest_Voronoi_volume_A3": 14.0, "largest_move_of_the_host_A": 0.21, "guest_Bader_charge_e": 1.02, "segregation_energy_eV": -0.87}}, {"form": "in place of Rh, 1.0 Å from the plane (the roomiest site)", "such_places_per_nm2": 1.92, "r²SCAN": {"site_without_the_guest": {"neighbours": "9 Rh at a mean 2.67 Å, 2 Si at a mean 3.23 Å and 5 N at a mean 3.43 Å", "Voronoi_volume_A3": 15.2}, "guest_off_that_site_A": 0.34, "guest_to_neighbours_A": {"Rh": [2.43, 2.45, 2.46, 2.51, 2.54, 2.67, 2.69, 2.72, 2.74], "N": [3.28, 3.36, 3.9, 3.99, 4.03], "Si": [3.3, 3.84]}, "guest_Voronoi_volume_A3": 14.6, "largest_move_of_the_host_A": 0.15, "guest_Bader_charge_e": 0.75, "segregation_energy_eV": -0.38}}, {"form": "in place of Rh, 0.9 Å from the plane", "such_places_per_nm2": 1.92, "r²SCAN": {"site_without_the_guest": {"neighbours": "1 N at a mean 2.08 Å and 9 Rh at a mean 2.71 Å", "Voronoi_volume_A3": 14.3}, "guest_to_neighbours_A": {"N": [1.81]}, "guest_Voronoi_volume_A3": 13.9, "largest_move_of_the_host_A": 0.24, "guest_Bader_charge_e": 1.19, "segregation_energy_eV": -0.28}}, {"form": "in place of Rh, 0.8 Å from the plane", "such_places_per_nm2": 1.92, "r²SCAN": {"site_without_the_guest": {"neighbours": "1 N at a mean 2.11 Å and 9 Rh at a mean 2.72 Å", "Voronoi_volume_A3": 14.3}, "guest_to_neighbours_A": {"N": [1.84], "Rh": [2.41, 2.51, 2.54, 2.57, 2.85, 2.86, 2.88, 2.94]}, "guest_Voronoi_volume_A3": 13.2, "largest_move_of_the_host_A": 0.4, "guest_Bader_charge_e": 1.32, "segregation_energy_eV": -0.23}}, {"form": "in place of Rh, 0.9 Å from the plane", "such_places_per_nm2": 1.92, "r²SCAN": {"site_without_the_guest": {"neighbours": "1 N at a mean 2.47 Å, 1 Si at a mean 2.49 Å and 9 Rh at a mean 2.71 Å", "Voronoi_volume_A3": 15.0}, "guest_off_that_site_A": 0.46, "guest_to_neighbours_A": {"Rh": [2.43, 2.47, 2.48, 2.49, 2.56, 2.57, 2.57, 2.59, 3.02], "N": [2.93, 3.6], "Si": [2.96]}, "guest_Voronoi_volume_A3": 14.0, "largest_move_of_the_host_A": 0.44, "guest_Bader_charge_e": 0.84, "segregation_energy_eV": -0.19}}, {"form": "in place of Rh, 1.0 Å from the plane (the tightest site)", "such_places_per_nm2": 1.92, "r²SCAN": {"site_without_the_guest": {"neighbours": "1 N at a mean 2.08 Å, 1 Si at a mean 2.40 Å and 9 Rh at a mean 2.69 Å", "Voronoi_volume_A3": 12.8}, "guest_off_that_site_A": 0.44, "guest_to_neighbours_A": {"N": [1.79], "Rh": [2.37, 2.45, 2.48, 2.57, 2.68, 2.93, 2.93, 2.95]}, "guest_Voronoi_volume_A3": 12.2, "largest_move_of_the_host_A": 0.22, "guest_Bader_charge_e": 1.38, "segregation_energy_eV": -0.1}}], "lowest_form": {"segregation_energy_eV": {"r²SCAN": -0.87, "PBEsol": -0.86, "RPBE": -0.83}, "agreement": "The methods agree on the sign. In r²SCAN, PBEsol and RPBE the interface binds the guest. They span 0.04 eV, or 5% of the largest."}, "cohesion": {"method": "The cell is parted between its two materials by 13 Å of vacuum, with a dipole correction, and relaxed. The change in the work of separation is the guest's energy on the faces less that in its lowest form at the interface (Rice and Wang's measure), so a positive one strengthens it and a negative one embrittles it. This is ideal brittle parting, with no plasticity, and it matters only as far as the guest gathers there. r²SCAN relaxed 5 of the potential's forms on the faces. The two materials stay joined at the cell's second interface.", "lab_check": "This sort missed its lab check, of the sign of a guest's effect on adhesion. With the guest in the lowest form that counted on either face, r²SCAN (in some cases r²SCAN+rVV10) had the right sign in 12 of 13 cases where it lowers a measured adhesion, and in 6 of 11 where it raises one (3 of 11 before we found values on oxides' faces unsound, and stopped counting them). With the guest kept on the wire's face those were 9 of 13 and 9 of 11. Most of the measurements are loose, and a bare face can be far more reactive than a real one.", "doubts": ["Some of these results are doubtful; see the notes after them."], "with_the_guest_on_the_face_of_the_wire": {"form": "in place of Rh, 0.1 Å beneath the outermost plane of the face of Rh", "r²SCAN": {"site_without_the_guest": {"neighbours": "9 Rh at a mean 2.68 Å"}, "guest_to_neighbours_A": {"Rh": [2.53, 2.53, 2.53, 2.65, 2.66, 2.66, 2.66, 2.67, 2.67]}, "largest_move_of_the_host_A": 0.04, "guest_Bader_charge_e": 0.53, "change_in_work_function_eV": -0.02, "segregation_energy_eV": -0.6}, "change_in_work_of_separation_eV_per_guest": {"r²SCAN": 0.27, "PBEsol": 0.24, "RPBE": 0.3}, "at_this_coverage": {"r²SCAN": {"J_m2": 0.03, "percent_of_the_clean_work": 1.1}}, "agreement": "The methods agree on the sign. In r²SCAN, PBEsol and RPBE it raises the work of separation of the interface. They span 0.06 eV, or 20% of the largest."}, "with_the_guest_on_the_face_of_the_other_material": {"form": "added, in the outermost plane of the face of Si3N4", "r²SCAN": {"guest_to_neighbours_A": {"N": [1.72, 1.76, 2.12], "Si": [2.28, 2.54]}, "largest_move_of_the_host_A": 1.32, "guest_Bader_charge_e": 1.72, "change_in_work_function_eV": -0.03, "segregation_energy_eV": 1.31}, "change_in_work_of_separation_eV_per_guest": {"r²SCAN": 2.18, "PBEsol": 2.03, "RPBE": 1.96}, "at_this_coverage": {"r²SCAN": {"J_m2": 0.22, "percent_of_the_clean_work": 8.9}}, "agreement": "The methods agree on the sign. In r²SCAN, PBEsol and RPBE it raises the work of this parting, which isn't the easiest. They span 0.22 eV, or 10% of the largest."}, "notes_on_the_results": {"doubts": ["In r²SCAN, on the faces, the cell without the guest is magnetic, which may be an artefact.", "So its faces are metastable, and the value of a guest that disturbs them is unsure by up to about 0.7 eV.", "The bare Si3N4 is rough and soft. "]}}, "structure": {"about": "The lowest form at the interface, relaxed in r²SCAN, in Å, from the guest outwards. The interface is normal to z.", "cell": [[13.437, 0.0, 0.0], [-6.718, 11.637, 0.0], [0.0, 0.0, 22.73]], "atoms": "Si 0.00 0.00 0.00; Rh -2.35 -0.03 0.50; Rh 1.20 -2.02 0.50; Rh 1.14 2.05 0.50; Rh -0.01 -1.57 -1.91; Rh 1.36 0.78 -1.92; Rh -1.35 0.79 -1.92; Rh 2.82 0.06 0.44; Rh -1.46 2.41 0.44; Rh -1.36 -2.47 0.45; N 2.24 1.12 2.19; N -2.09 1.38 2.19; N -0.15 -2.50 2.19; N 0.00 0.00 3.53; Rh 2.68 -1.53 -1.80; Rh -2.67 -1.56 -1.80; Rh -0.02 3.09 -1.80; Si 1.72 0.21 3.60; Si -1.05 1.38 3.60; Si -0.68 -1.60 3.60; Si -3.40 -1.31 2.28; Si 2.83 -2.30 2.28; Si 0.57 3.60 2.28; Rh 1.35 -0.79 -4.06; Rh -1.37 -0.77 -4.06; Rh 0.01 1.57 -4.07; Rh 1.31 -3.85 -2.00; Rh -3.99 0.79 -1.99; Rh 2.68 3.06 -2.00; Rh 4.04 0.76 -1.95; Rh -1.37 -3.87 -1.96; Rh -2.68 3.12 -1.95; N 2.39 -1.40 3.69; N 0.01 2.77 3.69; N -2.41 -1.38 3.69; Rh -0.04 -4.71 0.09; Rh 4.10 2.32 0.09; Rh -4.07 2.39 0.09; Si 3.36 2.47 2.22; Si -3.82 1.67 2.22; Si 0.46 -4.15 2.22; Rh -0.12 4.73 0.28; Rh 4.16 -2.26 0.28; Rh -4.05 -2.47 0.28; N 2.34 3.93 2.28; N -4.58 0.06 2.28; N 2.23 -3.99 2.28; Rh -5.17 -0.04 0.20; Rh 2.62 -4.46 0.20; Rh 2.55 4.50 0.20; Rh -0.02 -3.10 -4.16; Rh 2.70 1.54 -4.16; Rh -2.69 1.57 -4.16; Rh 5.46 0.03 0.37; Rh -2.71 -4.75 0.36; Rh -2.76 4.72 0.36; N 2.25 1.03 5.07; N -2.02 1.43 5.07; N -0.23 -2.46 5.07; N 4.52 -2.51 2.31; N -0.09 5.17 2.30; N -4.43 -2.67 2.31; Rh 2.71 -3.08 -4.10; Rh -4.03 -0.80 -4.09; Rh 1.32 3.89 -4.10; Rh 4.03 -0.78 -4.11; Rh -2.70 -3.10 -4.11; Rh -1.34 3.89 -4.11; Rh 4.03 -3.83 -1.93; Rh 1.30 5.41 -1.93; Rh -5.34 -1.57 -1.93; Rh 5.41 -1.50 -1.89; Rh -4.01 -3.93 -1.90; Rh -1.41 5.44 -1.89; N 4.27 2.46 3.69; N -4.27 2.47 3.69; N -0.01 -4.94 3.69; Rh 0.00 0.00 -6.21; Si 2.95 -2.27 5.10; Si 0.48 3.69 5.10; Si -3.44 -1.43 5.10; N 0.00 0.00 6.50; Si 3.27 2.47 5.10; Si 0.50 -4.06 5.10; Si -3.77 1.60 5.10; Rh -5.42 3.13 -1.96; Si 3.01 5.59 2.23; Si -6.35 -0.19 2.23; Si 3.34 -5.40 2.23; Si 1.75 0.19 6.51; Si -0.71 -1.61 6.51; Si -1.04 1.42 6.51; N 2.23 3.89 5.06; N 2.25 -3.88 5.06; N -4.49 -0.01 5.06; Rh -2.71 -0.04 -6.26; Rh 1.32 2.37 -6.27; Rh 1.39 -2.32 -6.27; Rh 2.71 0.00 -6.33; Rh -1.36 -2.34 -6.33; Rh -1.36 2.35 -6.33; N -4.42 4.86 2.20; Rh -1.35 -5.42 -4.12; Rh 5.37 1.55 -4.12; Rh -4.03 3.88 -4.12; Rh 1.34 -5.44 -4.13; Rh 4.03 3.89 -4.13; Rh -5.39 1.56 -4.13; Rh -6.68 0.80 -1.91; Rh 5.34 -4.61 0.24; Rh -4.07 5.46 -1.91; Rh -6.68 2.34 0.38; N 2.47 -1.41 6.54; N -0.02 2.85 6.54; N -2.46 -1.44 6.54; Si 5.64 -2.49 3.59; Rh 6.77 -2.32 0.24; Rh -5.40 4.68 0.38; N 4.70 -2.46 5.08; N -0.22 5.30 5.08; N -4.48 -2.84 5.08; Si -4.98 4.05 3.62; Rh 5.38 -3.09 -4.13; N -7.02 1.40 2.20; N 6.64 -1.05 3.66; N 4.30 -5.36 3.66; Rh 0.00 -4.63 -6.30; Rh 4.01 2.32 -6.30; Rh -4.02 2.32 -6.30; Rh 4.02 -5.42 -4.09; Rh 6.73 -0.76 -4.09; Rh 4.04 -2.35 -6.40; Rh 0.01 4.68 -6.40; Rh -4.06 -2.33 -6.40; Rh 6.72 -3.88 -1.95; Si 3.29 -5.31 5.09; Si 2.95 5.50 5.09; Si -6.24 -0.19 5.09; N 4.25 2.45 6.54; N -0.01 -4.91 6.54; N -4.25 2.46 6.54; Rh -2.68 -4.65 -6.28; Rh 5.36 0.01 -6.28; Rh -2.69 4.65 -6.28; Rh 2.71 -4.64 -6.29; Rh -5.38 -0.02 -6.28; Rh 2.67 4.67 -6.29; N 2.26 1.03 7.95; N -0.24 -2.47 7.95; N -2.02 1.44 7.95; N -4.47 4.91 5.07; Rh 0.03 -1.56 -8.37; Rh 1.34 0.81 -8.37; Rh -1.37 0.76 -8.37; N 6.72 -3.88 3.52; N -6.72 3.88 3.57; Si -7.44 2.28 3.62; N -6.95 1.42 5.07; Si 2.95 -2.27 7.98; Si 0.49 3.69 7.97; Si -3.44 -1.42 7.98; Rh -6.72 3.88 -4.21; Rh -6.72 5.39 -1.96; Rh -8.03 3.13 -1.96; Si 6.05 -5.51 3.58; Si 5.68 -2.46 6.51; Si 3.28 2.46 8.00; Si 0.49 -4.07 8.00; Si -3.77 1.62 8.00; Rh 2.68 -1.57 -8.55; Rh -2.71 -1.53 -8.55; Rh 0.02 3.11 -8.55; Si -4.97 4.07 6.52; N 2.24 -3.88 8.00; N 2.24 3.88 8.00; N -4.48 0.00 8.00; Rh -8.08 4.62 0.38; Rh 8.04 -4.70 0.24; Rh 1.41 -3.85 -8.43; Rh 2.63 3.15 -8.43; Rh -4.04 0.71 -8.43; N 0.00 0.00 9.40; N 6.70 -1.03 6.54; N 4.26 -5.32 6.53; Rh 6.72 -2.31 -6.29; Rh 5.36 -4.66 -6.29; Rh -5.34 4.64 -6.34; Rh -6.75 2.31 -6.34; Si -0.72 -1.61 9.39; Si 1.75 0.19 9.39; Si -1.04 1.43 9.39; N 4.70 -2.44 7.96; N -4.47 -2.85 7.96; N -0.24 5.29 7.96; Rh 6.70 -5.43 -4.13; Rh 8.07 -3.11 -4.13; Rh -1.23 -3.88 -8.72; Rh 3.98 0.88 -8.72; Rh -2.75 3.01 -8.72; N 2.47 -1.42 9.41; N -2.47 -1.43 9.41; N -0.01 2.85 9.41; Si 8.46 -3.64 3.59; Si -7.74 5.30 3.62; Rh 5.29 -1.50 -8.47; Rh -3.95 -3.83 -8.47; Rh -1.34 5.34 -8.47; N 6.72 -3.88 6.50; Si 3.28 -5.29 7.98; Si 2.95 5.49 7.98; Si -6.23 -0.19 7.98; N -6.72 3.88 6.51; Si -7.43 2.27 6.52; Rh 4.05 -3.90 -8.69; Rh -5.40 -1.55 -8.69; Rh 1.36 5.46 -8.69; N -4.46 4.91 7.96; Si 6.01 -5.49 6.51; Rh -5.35 2.96 -8.44; N -8.72 5.38 2.20; N 0.00 0.00 -10.62; N 4.27 2.44 9.44; N -0.02 -4.92 9.44; N -4.25 2.48 9.44; N -6.96 1.41 7.96; Si -0.72 -1.63 -10.52; Si 1.77 0.20 -10.52; Si -1.05 1.44 -10.52; N 2.46 -1.34 -10.54; N -2.39 -1.45 -10.54; N -0.06 2.80 -10.54; Rh -4.01 5.39 -8.60; Rh -6.77 0.78 -8.60; Rh -9.41 5.39 -1.91; N -0.20 -2.48 10.80; N 2.25 1.07 10.80; N -2.05 1.42 10.80; N 9.21 -5.23 3.66; Rh 8.07 -4.66 -6.29; Si 5.68 -2.45 9.39; Rh -8.07 4.69 -6.34; Si 8.46 -3.69 6.51; Si -4.97 4.08 9.40; N -8.74 5.31 5.07; Si -7.76 5.30 6.52; Rh 6.72 -3.88 -8.41; Si 2.92 -2.28 10.87; Si -3.44 -1.39 10.87; Si 0.51 3.68 10.87; N -0.25 -4.88 -10.40; N 4.35 2.22 -10.40; N -4.10 2.66 -10.40; Rh 9.41 -5.44 -4.09; N 4.25 -5.30 9.43; N 6.72 -1.03 9.44; Si 0.46 -4.08 10.93; Si 3.31 2.44 10.93; Si -3.77 1.64 10.93; N 2.21 -3.88 10.98; N 2.26 3.86 10.98; N -4.47 0.03 10.98; N 4.67 -2.46 10.81; N -4.47 -2.81 10.81; N -0.21 5.28 10.81; Rh -6.60 5.53 -8.44; Si 5.63 -2.48 -10.49; Rh -8.20 3.16 -8.44; Si -7.42 2.27 9.40; N 6.72 -3.88 9.42; N -6.72 3.88 9.42; Si -4.92 4.21 -10.45; N 4.31 -5.21 -10.40; Si 6.00 -5.48 9.39; N 9.19 -5.29 6.54; N 6.77 -1.13 -10.40; Si 3.28 -5.26 10.91; Si -6.19 -0.21 10.91; Si 2.91 5.47 10.91; N -4.49 4.99 10.81; N -6.87 1.39 10.81; Si -7.33 2.16 -10.45; N -8.74 5.32 7.96; N 6.72 -3.88 -10.53; N -6.72 3.88 -10.54; Si 8.47 -3.69 9.39; Si -7.77 5.29 9.40; Si 6.05 -5.52 -10.49; Rh -9.38 5.48 -8.60; Si 8.47 -3.63 -10.49; Si -7.90 5.27 -10.45; N 9.18 -5.30 9.43; N 9.08 -5.30 -10.40; N -8.80 5.26 10.81"}, "run_times": ["relaxations with the learned potential PET-MAD, which propose the guest's sites, 3 runs (108 to 293 atoms): 167 to 1,601 s each on 16 vCPUs (AMD EPYC).", "r²SCAN relaxation, 3 runs (108 to 109 atoms): 135 to 287 s each on 8 vCPUs (AMD EPYC, Intel Xeon).", "r²SCAN single point, with a search for lower electronic states, in the DFT code, 4 runs (108 to 293 atoms): 35 to 326 s each on one H200.", "r²SCAN single point, with a search for lower electronic states, in the DFT code (108 atoms): 524 s on 16 vCPUs (AMD EPYC).", "PBEsol stresses of the perfect crystal, for its lattice, in the DFT code (1 atoms): 6 s on 16 vCPUs (AMD EPYC).", "PBEsol single point, with a search for lower electronic states, in the DFT code (108 atoms): 187 s on 16 vCPUs (AMD EPYC).", "PBEsol single point, with a search for lower electronic states, in the DFT code, 2 runs (108 to 294 atoms): 25 to 94 s each on one H100.", "RPBE stresses of the perfect crystal, for its lattice, in the DFT code (1 atoms): 5 s on 16 vCPUs (AMD EPYC).", "RPBE single point, with a search for lower electronic states, in the DFT code (108 atoms): 287 s on 16 vCPUs (AMD EPYC).", "RPBE single point, with a search for lower electronic states, in the DFT code, 5 runs (108 to 293 atoms): 24 to 97 s each on one H200.", "r²SCAN relaxation, 11 runs (293 to 294 atoms): 298 to 545 s each on 16 vCPUs (AMD EPYC, Intel Xeon).", "r²SCAN relaxation, 4 runs (293 to 294 atoms): 20 to 44 s each on one H100.", "r²SCAN single point, with a search for lower electronic states, in the DFT code, 6 runs (293 atoms): 2,243 to 3,593 s each on 32 vCPUs (AMD EPYC).", "PBEsol single point, with a search for lower electronic states, in the DFT code, 4 runs (293 atoms): 42 to 87 s each on one H200.", "r²SCAN relaxation, 5 runs (293 to 294 atoms): 17 to 23 s each on one H200.", "r²SCAN single point, with a search for lower electronic states, in the DFT code (294 atoms): 270 s on one H100.", "RPBE single point, with a search for lower electronic states, in the DFT code (294 atoms): 99 s on one H100."]}